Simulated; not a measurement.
{"material": "amorphous SiO₂/largely crystalline HfO₂ with an oxide layer of Ti", "family": "dipole layers between amorphous silica and largely crystalline hafnia", "design": {"dopant": "Ti", "codopant": null, "share": 50}, "added_cations_1e14_per_cm2": {"Ti": 7.26}, "method": "Learned potentials made this structure. NEP89 quenched the two films, and PET-MAD relaxed them, and then, with every mass set to 25 u, melted the middle of the stack at 5000 K, held it at 3200 K for 4.5 ps, cooled it to 1400 K in 9 ps and then to 100 K, and relaxed it. r²SCAN at 500 eV (PAW, Γ point, dipole correction) then relaxed it for up to 12 steps, towards 0.12 eV/Å. Atoms tagged 0 stayed where the potentials put them, and those tagged 2 moved as one body. The undoped stacks' and crystalline oxides' values were calculated beforehand in the DFT code, with the same PAW files. A threshold shift is the vacuum step of a blank, which is the same stack with a layer of HfO₂, less this stack's.", "check_against_measurements": "This method missed its check: for six elements, differences between mean shifts were 0.32 V off, where 0.25 was allowed and predicting no change gives 0.44. That supports a large change's direction, and not its size. The other quantities are unchecked. Measured with Ti alone, in other stacks: about +0.25 V for 1 nm of its oxide (Maeng et al., Applied Physics Letters 96, 082905, 2010).", "limits": "There is no silicon channel, gate metal or fixed charge, and the layer was put at the interface by hand. The potentials have no explicit long-range electrostatics. PET-MAD's energies favour large dipoles more than r²SCAN's do, so it probably exaggerates differences between layers. The slab's free faces can set its gap. The melt's height is fixed by an assumed volume for each oxide, which the added thickness mostly repeats.", "note": "This is one small glass. Its step scatters from glass to glass by 0.6 to 1.2 V, depending on the layer, so only the mean of many is a prediction. A state's shares are as the DFT code divides it among the atoms, and another division would give other shares.", "zero_of_the_shifts": "The blank only adds HfO₂ to HfO₂, which should shift nothing, yet its vacuum step lies 0.26 ± 0.05 V from that of the stack with no layer, for an unknown cause. So the zero of these shifts is unsure by about that much, and those from the blank were mostly more negative than the measured ones. This layer's mean shift is negative from the blank and positive from the stack with no layer, so the calculation doesn't show which way it moves a threshold.", "threshold_shift_of_all_cells_V": {"mean": -0.029, "standard_error": 0.062, "cells": 127, "mean_from_the_stack_with_no_layer": 0.234}, "r2SCAN": {"vacuum_step_hafnia_less_silica_eV": -1.909, "slab_gap_eV": 3.299, "highest_filled_state_shares": {"Si": 0.0, "O": 0.94, "Hf": 0.05, "Ti": 0.01}, "lowest_empty_state_shares": {"Si": 0.01, "O": 0.19, "Hf": 0.02, "Ti": 0.79}, "threshold_shift_V": 0.282, "largest_force_left_eV_per_angstrom": 0.09, "dopants": {"Ti": {"effective_coordination_number": 4.17, "oxygen_bond_angstrom": 1.865, "share_of_its_oxygens_on_Si": 0.52, "share_of_its_oxygens_on_Hf": 0.34}}, "Si_O_Si_bridges": 39, "oxygens_on_one_Si": 18, "O_O_bonds": 0}, "structure_from_the_learned_potentials": {"cell_angstrom": [10.5, 10.5, 29.0], "elements": "Si Si O O Si O O Si O Si Si Si O O O O Si Si O O O O Si O O O O O Si O Si O O O O O Si O Si O Si O O O O O O O O O Si O Si Si Si Si O Si O O O O O Si Si O O O O O O Si O O O O O O Hf O O O O O Hf O O Hf O Hf O O Hf O O O Hf Hf O Hf Hf O O Hf O O O O Hf Hf O Hf Hf Hf O O O O Hf O O O O O O O Hf O Hf Hf O O Hf O O O O Hf Hf Hf O Hf O O O O O O O Ti O Ti Ti Ti O O Ti Ti O Ti O O O O O O Ti O", "tags": "100111101110010111010010101001011010100111000111111010001110000100111010112212212112222221111121121222211212222121211112221111112122212121211122111111111111111111111111", "positions_angstrom": [[7.814, 5.87, 14.541], [10.06, 7.42, 6.305], [2.42, 7.739, 7.444], [8.349, 6.442, 9.985], [9.332, 2.08, 16.528], [0.318, 3.389, 9.305], [6.182, 5.336, 10.273], [6.4, 3.985, 6.852], [4.438, 1.075, 11.532], [3.222, 6.447, 12.888], [5.846, 1.706, 11.927], [7.18, 6.887, 5.999], [9.618, 8.591, 7.357], [2.213, 1.682, 12.825], [2.889, 2.609, 8.368], [3.551, 8.181, 9.833], [9.576, 2.753, 10.147], [7.634, 5.003, 9.575], [6.654, 5.325, 5.909], [9.826, 8.718, 14.998], [2.307, 5.9, 5.648], [6.117, 7.909, 5.268], [5.054, 4.546, 11.124], [0.992, 3.598, 6.842], [3.995, 4.08, 10.033], [8.722, 7.001, 5.439], [6.575, 8.025, 12.25], [6.251, 1.048, 8.416], [8.091, 9.01, 7.722], [5.832, 3.296, 11.746], [3.432, 8.661, 8.294], [2.089, 1.067, 10.382], [9.811, 3.634, 16.389], [0.709, 1.144, 8.289], [8.76, 1.596, 9.317], [4.889, 4.062, 7.421], [9.444, 9.431, 13.584], [2.571, 5.163, 8.122], [4.986, 8.916, 5.893], [10.379, 0.238, 13.424], [1.561, 0.102, 9.216], [2.794, 9.644, 12.009], [0.806, 8.001, 5.401], [0.138, 6.085, 7.066], [6.625, 2.439, 6.27], [6.149, 1.54, 13.494], [6.926, 0.926, 11.008], [7.087, 4.657, 15.339], [10.158, 2.147, 11.519], [9.393, 8.339, 12.353], [5.83, 8.036, 13.713], [2.778, 10.134, 8.286], [2.368, 8.509, 10.928], [1.266, 2.675, 8.177], [3.678, 4.028, 8.488], [6.469, 0.862, 6.791], [4.159, 5.293, 12.232], [2.893, 0.745, 11.73], [8.01, 5.822, 12.913], [7.447, 4.266, 8.051], [7.717, 10.283, 6.735], [4.834, 8.659, 7.5], [3.55, 8.438, 5.207], [7.443, 0.68, 9.504], [1.484, 5.181, 6.896], [7.299, 7.582, 7.485], [8.486, 3.916, 10.411], [7.854, 9.605, 9.224], [8.422, 1.544, 15.319], [5.354, 0.035, 5.866], [5.489, 9.433, 14.533], [2.321, 7.546, 5.829], [2.216, 9.59, 18.351], [5.583, 2.842, 18.057], [3.667, 4.348, 23.742], [6.112, 7.842, 23.79], [7.761, 0.898, 20.101], [6.432, 6.09, 21.978], [7.548, 0.843, 22.258], [1.937, 4.539, 16.317], [3.711, 6.087, 21.782], [10.132, 8.884, 17.827], [2.589, 7.827, 20.171], [8.965, 9.59, 21.781], [7.549, 4.342, 22.264], [8.919, 7.843, 23.739], [3.666, 0.843, 23.733], [2.3, 7.84, 22.259], [6.107, 0.838, 23.783], [1.548, 4.4, 18.296], [5.056, 0.772, 19.587], [10.265, 7.873, 20.069], [9.068, 9.493, 19.574], [4.414, 5.804, 15.897], [8.913, 0.845, 23.734], [6.817, 7.19, 14.75], [1.226, 7.735, 18.625], [10.213, 6.09, 23.367], [8.303, 6.909, 17.756], [2.3, 4.342, 22.264], [4.965, 9.588, 23.361], [6.43, 2.593, 21.976], [1.185, 9.591, 21.98], [5.63, 4.414, 16.629], [5.103, 7.869, 19.885], [6.111, 4.338, 23.793], [0.908, 7.039, 16.619], [8.959, 2.596, 21.781], [4.962, 6.089, 23.369], [2.297, 0.842, 22.262], [3.71, 2.598, 21.783], [8.977, 6.206, 19.63], [7.552, 7.84, 22.263], [4.134, 2.679, 19.664], [1.181, 6.09, 21.972], [8.303, 2.076, 17.847], [2.729, 2.546, 17.944], [7.682, 7.81, 20.101], [9.095, 2.474, 19.729], [8.917, 4.348, 23.739], [3.713, 9.588, 21.777], [1.18, 2.591, 21.972], [2.61, 0.929, 20.13], [3.16, 0.663, 16.014], [2.613, 4.322, 20.024], [0.375, 2.917, 19.004], [1.311, 0.943, 18.455], [7.548, 9.629, 18.185], [10.212, 9.59, 23.369], [4.178, 6.012, 19.714], [0.862, 7.838, 23.789], [0.856, 0.842, 23.791], [4.962, 2.591, 23.368], [2.802, 6.21, 18.144], [0.86, 4.338, 23.79], [8.258, 4.326, 19.995], [3.669, 7.841, 23.732], [3.819, 9.554, 19.645], [10.211, 2.591, 23.366], [6.468, 7.846, 18.368], [5.1, 4.32, 20.155], [6.52, 0.953, 18.209], [6.436, 9.589, 21.97], [8.959, 6.093, 21.781], [4.34, 7.464, 13.464], [5.975, 0.605, 16.323], [2.223, 7.143, 11.783], [7.903, 9.869, 13.787], [10.288, 0.587, 19.697], [0.298, 4.391, 15.032], [10.135, 3.761, 13.568], [9.728, 7.626, 16.393], [0.434, 1.969, 13.163], [2.829, 2.495, 15.932], [2.256, 5.986, 14.129], [1.139, 9.193, 10.021], [8.114, 7.18, 11.7], [6.949, 0.564, 14.722], [4.368, 3.217, 15.575], [4.281, 9.728, 16.039], [5.672, 5.967, 18.135], [4.936, 9.227, 17.785], [1.319, 2.685, 14.855], [0.126, 1.176, 16.866], [9.318, 6.048, 15.198], [0.218, 5.76, 18.825], [2.802, 6.439, 15.921], [3.252, 8.272, 15.891]]}, "structure_after_r2SCAN": {"cell_angstrom": [10.5, 10.5, 29.0], "elements": "Si Si O O Si O O Si O Si Si Si O O O O Si Si O O O O Si O O O O O Si O Si O O O O O Si O Si O Si O O O O O O O O O Si O Si Si Si Si O Si O O O O O Si Si O O O O O O Si O O O O O O Hf O O O O O Hf O O Hf O Hf O O Hf O O O Hf Hf O Hf Hf O O Hf O O O O Hf Hf O Hf Hf Hf O O O O Hf O O O O O O O Hf O Hf Hf O O Hf O O O O Hf Hf Hf O Hf O O O O O O O Ti O Ti Ti Ti O O Ti Ti O Ti O O O O O O Ti O", "tags": "100111101110010111010010101001011010100111000111111010001110000100111010112212212112222221111121121222211212222121211112221111112122212121211122111111111111111111111111", "positions_angstrom": [[7.841, 5.78, 14.546], [10.06, 7.42, 6.305], [2.42, 7.739, 7.444], [8.396, 6.396, 9.977], [9.351, 1.973, 16.533], [0.32, 3.377, 9.316], [6.21, 5.328, 10.289], [6.4, 3.985, 6.852], [4.45, 1.079, 11.527], [3.247, 6.425, 12.881], [5.862, 1.692, 11.929], [7.18, 6.887, 5.999], [9.618, 8.591, 7.357], [2.225, 1.659, 12.834], [2.889, 2.609, 8.368], [3.559, 8.176, 9.83], [9.578, 2.722, 10.145], [7.651, 4.976, 9.577], [6.654, 5.325, 5.909], [9.804, 8.645, 15.009], [2.307, 5.9, 5.648], [6.117, 7.909, 5.268], [5.073, 4.53, 11.122], [0.992, 3.598, 6.842], [4.018, 4.075, 10.025], [8.722, 7.001, 5.439], [6.629, 7.946, 12.258], [6.251, 1.048, 8.416], [8.091, 9.01, 7.722], [5.85, 3.282, 11.752], [3.432, 8.661, 8.294], [2.102, 1.066, 10.38], [9.818, 3.534, 16.426], [0.709, 1.144, 8.289], [8.767, 1.576, 9.299], [4.889, 4.062, 7.421], [9.471, 9.346, 13.573], [2.571, 5.163, 8.122], [4.986, 8.916, 5.893], [10.431, 0.134, 13.401], [1.564, 0.103, 9.217], [2.817, 9.639, 12.003], [0.806, 8.001, 5.401], [0.138, 6.085, 7.066], [6.625, 2.439, 6.27], [6.156, 1.496, 13.5], [6.939, 0.92, 11.006], [7.109, 4.568, 15.347], [10.162, 2.094, 11.512], [9.455, 8.231, 12.367], [5.878, 7.958, 13.709], [2.778, 10.134, 8.286], [2.381, 8.503, 10.928], [1.266, 2.675, 8.177], [3.678, 4.028, 8.488], [6.469, 0.862, 6.791], [4.172, 5.261, 12.233], [2.909, 0.738, 11.723], [8.044, 5.728, 12.923], [7.447, 4.266, 8.051], [7.717, 10.283, 6.735], [4.834, 8.659, 7.5], [3.55, 8.438, 5.207], [7.445, 0.671, 9.497], [1.484, 5.181, 6.896], [7.299, 7.582, 7.485], [8.476, 3.871, 10.418], [7.85, 9.598, 9.223], [8.456, 1.457, 15.307], [5.354, 0.035, 5.866], [5.546, 9.352, 14.54], [2.321, 7.546, 5.829], [2.246, 9.473, 18.363], [5.594, 2.723, 18.054], [3.713, 4.224, 23.746], [6.158, 7.718, 23.794], [7.791, 0.777, 20.103], [6.478, 5.966, 21.981], [7.594, 0.718, 22.261], [1.943, 4.459, 16.311], [3.757, 5.963, 21.785], [10.159, 8.79, 17.843], [2.624, 7.699, 20.169], [9.011, 9.466, 21.784], [7.595, 4.217, 22.267], [8.965, 7.718, 23.742], [3.712, 0.719, 23.736], [2.346, 7.715, 22.263], [6.153, 0.714, 23.786], [1.572, 4.284, 18.295], [5.086, 0.656, 19.602], [10.295, 7.75, 20.072], [9.088, 9.373, 19.577], [4.445, 5.69, 15.894], [8.959, 0.72, 23.738], [6.845, 7.101, 14.756], [1.252, 7.625, 18.634], [10.259, 5.966, 23.37], [8.344, 6.804, 17.765], [2.346, 4.217, 22.268], [5.011, 9.464, 23.365], [6.476, 2.468, 21.979], [1.231, 9.467, 21.983], [5.653, 4.31, 16.626], [5.135, 7.76, 19.888], [6.157, 4.213, 23.797], [0.935, 6.964, 16.614], [9.005, 2.471, 21.785], [5.008, 5.965, 23.373], [2.343, 0.718, 22.266], [3.756, 2.474, 21.787], [9.009, 6.08, 19.625], [7.598, 7.716, 22.267], [4.162, 2.564, 19.662], [1.227, 5.966, 21.976], [8.326, 1.954, 17.852], [2.745, 2.437, 17.93], [7.712, 7.681, 20.103], [9.129, 2.351, 19.734], [8.963, 4.224, 23.743], [3.759, 9.464, 21.781], [1.226, 2.467, 21.976], [2.638, 0.817, 20.128], [3.183, 0.551, 16.029], [2.647, 4.21, 20.02], [0.408, 2.802, 19.029], [1.332, 0.824, 18.458], [7.568, 9.508, 18.191], [10.258, 9.466, 23.372], [4.206, 5.897, 19.713], [0.908, 7.714, 23.793], [0.902, 0.718, 23.795], [5.008, 2.467, 23.372], [2.828, 6.094, 18.137], [0.906, 4.214, 23.793], [8.294, 4.202, 20.009], [3.715, 7.717, 23.735], [3.85, 9.443, 19.646], [10.257, 2.467, 23.37], [6.49, 7.736, 18.376], [5.127, 4.204, 20.15], [6.54, 0.839, 18.213], [6.482, 9.465, 21.973], [9.005, 5.968, 21.785], [4.377, 7.423, 13.461], [6.024, 0.501, 16.322], [2.248, 7.138, 11.792], [7.935, 9.824, 13.724], [10.313, 0.466, 19.694], [0.292, 4.282, 15.06], [10.112, 3.637, 13.606], [9.749, 7.543, 16.404], [0.433, 1.888, 13.156], [2.846, 2.38, 15.923], [2.299, 5.951, 14.128], [1.152, 9.196, 10.03], [8.161, 7.09, 11.711], [6.976, 0.49, 14.698], [4.383, 3.11, 15.574], [4.33, 9.633, 16.043], [5.703, 5.852, 18.132], [4.966, 9.141, 17.795], [1.312, 2.597, 14.873], [0.148, 1.074, 16.873], [9.337, 5.955, 15.214], [0.246, 5.644, 18.815], [2.836, 6.344, 15.921], [3.312, 8.171, 15.911]]}, "run_times": ["melt and quench of 2 cells with the learned potential PET-MAD, 64 runs (168 atoms): 2,288 to 5,323 s each on 4 vCPUs (AMD EPYC, Intel Xeon).", "r²SCAN relaxation, 128 runs (168 atoms): 71 to 881 s each on 16 vCPUs (AMD EPYC, Intel Xeon).", "HSE06 single point, 4 runs (168 atoms): 429 to 846 s each on 16 vCPUs (AMD EPYC, Intel Xeon)."]}